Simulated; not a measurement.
{"formula": "ZnCrPa2O8", "space_group": "C2/m", "property": "relaxed structure and formation energy", "method": {"name": "r²SCAN", "program": "dft", "known_error": "On compounds of Pa to Cm in our tests, with or without rVV10, it missed over 50 measured formation enthalpies by 0.07 to 0.08 eV per atom and 147 volumes by 2.2% on average. Its competing phases and elements may have used any of our builds. Put on one zero, their energies agreed within 0.13 meV per atom in nine of ten, but about one magnetic run in fifty ended in another state."}, "notes": ["A learned potential took the relaxation's first steps, and DFT finished it. No distortion of lower symmetry was looked for, except any that an order of spins or orbitals brings, so the crystal may be unstable against one.", "The values with spin–orbit coupling rest on a further run, with no atom moved and the spins started along c. All the others leave it out. With Pa to Cm we haven't tested the coupling's effect on the formation energy against measurement, and it can differ much between functionals and between programs.", "The hull is built from a list of measured and predicted phases of these elements, in the same method. Most of those were relaxed by a learned potential and then loosely by DFT, which in a few left the potential's cell as it was.", "In our tests the cohesive energies of 22 transition metals missed by 0.4 eV per atom on average, and a compound carries its elements' errors in proportion.", "In our tests the cohesive energies of Th to Cm missed by up to 1 eV per atom.", "A label such as O1 counts that element's sites, in the structure's order.", "Our list of phases has no other structure of this formula, so none was compared.", "Few compounds of Pa have been made, so a missing competing phase is likelier than usual.", "Protactinium has no stable isotope, so this crystal is radioactive.", "Its gap is called direct or indirect in the zone of the magnetic cell, which is twice as large as the crystal's primitive cell and folds its bands.", "r²SCAN can choose the wrong magnetic order, or give one to a crystal that really has none."], "caution": "Some of these results are doubtful; see the notes after them.", "values": {"formation_energy_eV_per_atom": -2.924, "energy_above_hull_meV_per_atom": 151, "cohesive_energy_eV_per_atom": 6.29, "band_gap_eV": 0.64, "gap_is_direct": false, "least_direct_gap_eV": 0.66, "density_g_per_cm3": 7.88, "volume_Å3_per_atom": 12.43, "magnetic_order": "antiferromagnetic", "kind_of_order_is_decided_in_this_method": true, "net_moment_μB_per_formula_unit": 0.0, "formation_energy_with_spin_orbit_eV_per_atom": -2.941, "band_gap_with_spin_orbit_eV": 0.62, "dimensions_of_bonding": 3, "is_polar": false, "nearest_neighbours_Å": {"Cr–O": 1.83, "Zn–O": 1.87, "Pa–O": 2.11}, "neighbours": {"Zn": "6 O (2 at 1.87 and 4 at 2.43 Å, the nearest two 180° apart)", "Cr": "6 O (2 at 1.83 and 4 at 1.98 Å) [CrO₆ octahedron, angles 79 to 101°]", "Pa": "6 O at 2.11 to 2.28 Å [PaO₆ octahedron, angles 71 to 122°; 2 more O at 3.01 Å]", "O1": "1 Cr at 1.83 Å and 2 Pa at 2.21 and 2.28 Å", "O2": "1 Zn at 1.87 Å and 2 Pa at 2.20 and 2.24 Å", "O3": "1 Cr at 1.98 Å, 1 Pa at 2.11 Å and 1 Zn at 2.43 Å"}, "shortest_distances_of_other_pairs_Å": {"Cr–Pa": 3.38, "Zn–Pa": 3.48, "Zn–Cr": 3.58, "Pa–Pa": 3.6}, "lowest_mixture_of_other_formulas": [{"formula": "Pa2O5", "space_group": "R-3m", "share_of_atoms": 0.583, "formation_energy_eV_per_atom": -3.848, "structure_is_from": "our own calculations"}, {"formula": "ZnCr2O4", "space_group": "Fd-3m", "share_of_atoms": 0.194, "formation_energy_eV_per_atom": -2.278, "structure_is_from": "the Materials Project"}, {"formula": "ZnCrO4", "space_group": "Cmcm", "share_of_atoms": 0.167, "formation_energy_eV_per_atom": -1.774, "structure_is_from": "the Materials Project"}, {"formula": "ZnO", "space_group": "P6_3mc", "share_of_atoms": 0.056, "formation_energy_eV_per_atom": -1.636, "structure_is_from": "the Materials Project"}], "energy_above_that_mixture_meV_per_atom": 151}, "structure": {"cell": {"a": 6.3, "b": 6.611, "c": 7.166, "beta": 91.76}, "sites": [["Zn", "2a", 0, 0, 0], ["Cr", "2c", 0, 0, 0.5], ["Pa", "4i", 0.4643, 0, 0.7486], ["O", "4i", 0.2889, 0, 0.4768], ["O", "4i", 0.2969, 0, 0.0203], ["O", "8j", 0.0314, 0.1908, 0.7123]], "relaxed_in": "r²SCAN", "before_relaxation": {"source": "a calculated one from the Alexandria database", "space_group": "C2/m", "cell": {"a": 6.482, "b": 6.754, "c": 7.189, "beta": 90.55}, "sites": [["Zn", "2a", 0, 0, 0], ["Cr", "2c", 0, 0, 0.5], ["Pa", "4i", 0.4887, 0, 0.7493], ["O", "4i", 0.2906, 0, 0.4921], ["O", "4i", 0.2976, 0, 0.0072], ["O", "8j", 0.0099, 0.1923, 0.7134]]}}, "notes_on_the_results": {"notes": ["Through its 6 O, Zn shares edges with 2 Cr, and corners with 8 Pa. Through its 6 O, Cr shares edges with 2 Zn, and corners with 8 Pa. Through its 6 O, Pa shares edges with 2 Pa, and corners with 4 Zn and 4 Cr.", "The formation energy is relative to hcp Zn, antiferromagnetic bcc Cr, tetragonal Pa and O₂ molecules.", "Spin–orbit coupling changes the gap by at most a third, and on average narrows the direct gaps by under a third of the least one, so the bands are taken not to be inverted by it.", "Without a U, the gap in r²SCAN of a compound with moments on an open d shell can be several times too narrow."]}, "run_times": {"relaxation_and_ground_state": ["The learned potential PET-OMat, first guess at the structure, which DFT may not use (12 atoms): 11 s on 4 vCPUs (AMD EPYC).", "r²SCAN single point, 3 runs (12 atoms): from 9 s (128 k-points, light settings) to 26 s (64 k-points, spin-polarised) on 4 vCPUs (Intel Xeon), summing to 51 s.", "r²SCAN single point, 7 runs (spin-polarised): from 8 s to 26 s (both of those: 24 atoms, 64 k-points, light settings) on 16 vCPUs, summing to 1.9 min.", "r²SCAN relaxation (12 atoms, 128 k-points, spin-polarised, 10 steps): 28 s on 16 vCPUs (Intel Xeon).", "r²SCAN single point with band energies, 3 runs (24 atoms, spin-polarised): from 13 s (128 k-points, bands at 31 k-points) to 23 s (128 k-points, bands at 114 k-points) on 16 vCPUs, summing to 50 s.", "r²SCAN+SOC single point with band energies, 2 runs (24 atoms, 48 k-points): 28 s (bands at 11 k-points) and 2.1 min (with a search for the band edges over many further k-points) on 16 vCPUs.", "Together these used 97 vCPU-minutes."]}}